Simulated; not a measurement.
{"material": "amorphous Zr₂Al₂O₇", "defect": "As in place of Al", "method": "These results are calculated by density functional theory, in the hybrid HSE06 unless a key names another functional. The film is modelled by 6 periodic cells, with no surface, which were chosen from 8 for a low energy and a wide gap. First the learned potential PET-MAD-S 1.6 quenched them from the melt at about 60 K/ps, with springs to keep hot anions from pairing. r²SCAN then aged each by keeping whichever of over 100 local disturbances lowered it, and r²SCAN+rVV10 relaxed it to zero stress. Plain r²SCAN then relaxed its atoms once more. Each site is a random Al atom of a cell. The film only relaxes about the defect, and isn't melted or annealed with it, so an impurity that was there during growth may be bonded otherwise. Our plane-wave PAW DFT code relaxed each charge at fixed volume and spin, first in r²SCAN (500 eV) from distorted starts and from the neighbouring charges' structures, and then in HSE06 (450 eV) from the best of those, at Γ. Spin–orbit coupling and zero-point motion are left out. Charged cells have Kumagai and Oba's correction, and vertical levels that of Gake et al., both in our own code, with the film's dielectric constants from perturbation theory in r²SCAN, at Γ in one to three of its cells.", "known_error": "In our tests, mostly on vacancies, H and main-group guests in oxides and nitrides, a site's thermodynamic level in HSE06 moved by 0.05 eV in VASP at the same structures (root mean square), by 0.2 in a cell four times as large, and by 0.2 with 60% more starts, which moved a mean of six sites by 0.1. Most hardly moved, and a few by 1 eV or more. Those starts moved HSE06's vertical levels by 0.4 eV, and formation energies in both HSE06 and r²SCAN by 0.2, apart from two sites in Si₃N₄. Where we compared them, HSE06's gaps of such cells lay from about 1.5 eV under measured ones (SiO₂ and AlN) to about 1 over (Nb₂O₅), so whether a level near an edge is in a real film's gap isn't settled.", "check_against_measurements": "In HSE06, eleven vertical levels in amorphous oxides were 0.9 eV from measured absorption, photoemission and detrapping energies (root mean square), which misses our bar of 0.6, though an absorption also has the attraction that these leave out. The error in a change was 1.2 eV, against 2.1 for predicting none. HSE06's thermodynamic levels in two silicate glasses failed against redox potentials in melts: under 80% of pairs were in order, and changes were worse than predicting none. A melt compensates each charge and these cells don't, and the errors follow the defect's charge, by about 1 eV for each unit.", "definitions": "A level is the Fermi level at which two relaxed charges are equal in energy, whatever barrier lies between them. A vertical level keeps the atoms of its first charge, and has no attraction between electron and hole. Each method's edges are its own highest filled and lowest empty levels of the same cell with nothing added. They can be tail states, and they and the film's own traps can lie on the miscoordinated atoms that a fast quench leaves. U is the level at which a charge gains an electron less that at which it loses one. It is given only at sites where every carrier is on or beside the defect, and the spin on the As changes in both steps with no bond between anions made or broken, so its mean needn't be the difference of the mean levels. A carrier counts as spread if under about half of it lies in a sphere of 15 atoms' volume. So small a cell can't hold a shallow, hydrogen-like state. A state with no unpaired electron is spin-restricted. Each method has its own state of each charge, which is the lowest that it found, except that one with a spread carrier has to be 0.7 eV lower to count, and one with a carrier trapped elsewhere 0.5 eV. Charges that weren't tried can be lower, as the film itself can trap further carriers. A bond is any contact within 0.45 Å of the covalent radii's sum that no third atom bridges at over 80°. Formation energies have the Fermi level at the method's own valence edge, and exchange atoms with black As and fcc Al. They leave out what the glass itself gained, where undoing the defect shows a gain. If the As held all the change, its formal valence would be the charge plus 3. An atom's spin or share is that in its Voronoi cell.", "charges_tried": ["+2", "+1", "0", "−1"], "site": "6 of 6", "place_angstrom": [2.95, 0.6, 6.79], "bonds_of_the_Al_that_was_there_in_r2scan": "O at 1.78, O at 1.80, O at 1.83, O at 1.87, O at 1.98 Å", "the_host_cells_atoms_by_number_of_bonds_in_r2scan": {"Al": {"4": 12, "5": 7, "6": 1}, "O": {"2": 2, "3": 62, "4": 5, "5": 1}, "Zr": {"5": 2, "6": 11, "7": 6, "8": 1}}, "structure_before_relaxing_made_from_the_r2scan_host": {"lattice_angstrom": [[11.048, -0.117, -0.36], [-0.117, 11.041, 0.111], [-0.36, 0.111, 11.042]], "positions_angstrom": {"Al1": [9.02, 8.22, 4.74], "Al2": [2.65, 10.62, 2.35], "Al3": [5.67, 11.03, 6.75], "Al4": [3.94, 6.44, 6.28], "Al5": [9.62, 8.71, 8.34], "Al6": [8.91, 4.61, 0.63], "Al7": [7.13, 10.67, 3.68], "Al8": [0.46, 10.47, 6.82], "Al9": [2.37, 8.99, 0.42], "Al10": [9.7, 0.18, 9.19], "Al11": [9.42, 9.19, 0.56], "Al12": [5.94, 4.72, 7.82], "Al13": [8.61, 5.56, 3.72], "Al14": [5.96, 3.73, -0.02], "Al15": [3.17, 3.67, 6.39], "Al16": [4.29, 1.49, 4.34], "Al17": [1.43, 1.29, 10.84], "Al18": [8.94, 4.15, 6.28], "Al19": [6.25, 3.6, 3.49], "O20": [9.26, 1.82, 7.86], "O21": [4.35, 4.64, -0.03], "O22": [7.74, 8.59, 0.64], "O23": [0.22, 1.42, 3.34], "O24": [2.82, 5.28, 5.41], "O25": [0.23, 1.05, 9.61], "O26": [1.49, 5.88, 9.6], "O27": [1.78, 10.68, 0.77], "O28": [10.72, 8.59, 4.51], "O29": [8.55, 9.6, 3.78], "O30": [1.68, 7.55, 1.0], "O31": [3.62, 2.22, 7.44], "O32": [5.72, 3.59, 1.79], "O33": [7.41, 3.96, 7.15], "O34": [0.45, 3.9, 3.93], "O35": [10.13, 4.37, 7.55], "O36": [9.65, 5.37, 5.15], "O37": [1.59, 2.4, 1.07], "O38": [5.91, 9.32, 3.54], "O39": [2.02, 10.0, 6.14], "O40": [4.87, 10.57, 10.47], "O41": [3.09, 2.7, 4.82], "O42": [5.23, 8.0, 10.44], "O43": [5.68, 3.58, 9.15], "O44": [5.26, 7.21, 1.98], "O45": [4.41, 4.82, 7.06], "O46": [6.75, -0.06, 1.81], "O47": [1.39, 3.78, 6.79], "O48": [5.86, 2.08, 4.12], "O49": [8.96, 2.95, 1.48], "O50": [6.36, 1.15, 7.88], "O51": [6.65, 2.02, -0.24], "O52": [7.15, 5.06, 0.29], "O53": [8.7, 8.13, 6.46], "O54": [7.9, 3.97, 3.88], "O55": [1.0, 6.65, 3.8], "O56": [8.74, 3.92, 9.99], "O57": [5.43, 5.19, 3.74], "O58": [5.74, 6.82, 6.0], "O59": [4.36, 0.34, 5.65], "O60": [9.51, 10.76, 1.37], "O61": [3.49, 7.51, 7.73], "O62": [1.48, 9.86, 3.4], "O63": [1.16, 7.09, 6.46], "O64": [2.97, 2.02, 10.27], "O65": [9.52, 2.61, 5.52], "O66": [2.39, 8.85, 9.79], "O67": [6.97, 10.97, 5.52], "O68": [7.81, 7.06, 4.05], "O69": [10.34, 8.38, 1.8], "O70": [2.74, 4.47, 2.14], "O71": [0.64, 3.54, 9.71], "O72": [1.23, 1.02, 7.15], "O73": [7.97, 8.18, 8.98], "O74": [3.69, 7.66, 4.8], "O75": [0.21, 9.27, 8.04], "O76": [6.46, 6.23, 8.55], "O77": [0.48, 5.0, 0.7], "O78": [8.52, 1.05, 3.35], "O79": [5.72, 9.39, 7.47], "O80": [10.39, -0.08, 5.23], "O81": [10.4, 7.07, 8.55], "O82": [3.71, 9.41, 1.6], "O83": [3.69, 10.89, 8.27], "O84": [8.41, 0.96, 10.11], "O85": [9.07, 6.34, 10.84], "O86": [3.33, 1.05, 2.92], "O87": [9.8, 9.58, 10.03], "O88": [9.45, 5.4, 2.22], "O89": [9.04, 10.43, 7.76], "Zr90": [1.86, 2.72, 3.06], "Zr91": [5.63, 7.43, 3.99], "Zr92": [5.73, 9.27, 1.1], "Zr93": [1.75, 8.39, 4.85], "Zr94": [8.14, 1.14, 1.0], "Zr95": [4.26, 9.05, 9.01], "Zr96": [6.95, 7.81, 7.28], "Zr97": [9.71, 2.69, 3.41], "Zr98": [2.29, 4.18, 0.01], "Zr99": [0.23, 2.64, 8.04], "Zr100": [0.19, 6.7, 1.95], "Zr101": [4.57, 1.44, 9.24], "Zr102": [10.38, 5.26, 9.42], "Zr103": [4.54, 5.3, 1.92], "Zr104": [7.62, 2.53, 8.98], "Zr105": [0.82, 5.32, 5.46], "Zr106": [10.43, 10.3, 3.2], "Zr107": [8.82, 0.69, 6.12], "Zr108": [1.4, 7.54, 8.45], "Zr109": [7.1, 7.05, 10.41], "As110": [2.95, 0.6, 6.79]}}, "gap_in_hse06_ev": 5.43, "gap_in_r2scan_ev": 4.22, "levels": [{"charges": "+2/+1", "above_valence_edge_in_hse06_ev": 3.15, "below_conduction_edge_in_hse06_ev": 2.28, "above_valence_edge_in_r2scan_ev": 2.22}, {"charges": "+1/0", "above_valence_edge_in_hse06_ev": 2.29, "below_conduction_edge_in_hse06_ev": 3.14, "above_valence_edge_in_r2scan_ev": 1.59}, {"charges": "0/−1", "above_valence_edge_in_hse06_ev": 5.13, "below_conduction_edge_in_hse06_ev": 0.31, "above_valence_edge_in_r2scan_ev": 4.18}, {"charges": "+2/0", "above_valence_edge_in_hse06_ev": 2.72, "below_conduction_edge_in_hse06_ev": 2.71, "above_valence_edge_in_r2scan_ev": 1.91}], "vertical_levels": [{"from_charge": "+2", "to_charge": "+1", "above_valence_edge_in_hse06_ev": 5.02, "below_conduction_edge_in_hse06_ev": 0.41}, {"from_charge": "+1", "to_charge": "+2", "above_valence_edge_in_hse06_ev": 1.09, "below_conduction_edge_in_hse06_ev": 4.34}, {"from_charge": "+1", "to_charge": "0", "above_valence_edge_in_hse06_ev": 4.17, "below_conduction_edge_in_hse06_ev": 1.26}, {"from_charge": "0", "to_charge": "+1", "above_valence_edge_in_hse06_ev": 0.13, "below_conduction_edge_in_hse06_ev": 5.3}, {"from_charge": "−1", "to_charge": "0", "above_valence_edge_in_hse06_ev": 3.1, "below_conduction_edge_in_hse06_ev": 2.33}], "u_by_charge_in_hse06_ev": {"+1": -0.86, "0": 2.84}, "states_in_hse06": [{"charge": "+2", "unpaired_electrons": 0, "lowest_of_the_charges_tried_at_fermi_levels": "below 2.72 eV", "formation_energy_in_r2scan_ev": 2.08, "correction_included_in_hse06_ev": 0.59, "bonds_of_the_added_As": "O at 1.71, O at 1.74, O at 1.76, O at 1.83, O at 1.84 Å", "unpaired_electrons_tried_in_either_method": [0], "starts": {"HSE06": 1, "r²SCAN": 7}, "largest_force_ev_per_angstrom": 0.019, "relaxed_positions_of_atoms_that_moved_over_0.15_angstrom": {"Al8": [0.35, 10.26, 6.61], "O28": [10.82, 8.82, 4.79], "O31": [3.51, 2.11, 7.3], "O64": [3.02, 1.83, 10.18], "O80": [10.42, 0.12, 5.17], "Zr101": [4.72, 1.27, 9.44]}}, {"charge": "+1", "unpaired_electrons": 1, "carriers": "on or beside the defect", "formation_energy_in_r2scan_ev": 4.31, "correction_included_in_hse06_ev": 0.19, "bonds_of_the_added_As": "O at 1.76, O at 1.81, O at 1.84, O at 1.94, O at 2.12 Å", "atoms_with_most_spin": [{"atom": "As110", "spin": 0.37}, {"atom": "O72", "spin": 0.16, "from_the_added_atom_angstrom": 1.8, "bonds": "Al at 1.81, As at 1.84, Zr at 2.17 Å"}, {"atom": "O59", "spin": 0.15, "from_the_added_atom_angstrom": 1.9, "bonds": "Al at 1.77, Al at 1.78, As at 1.94 Å"}, {"atom": "O31", "spin": 0.11, "from_the_added_atom_angstrom": 1.8, "bonds": "As at 1.81, Al at 1.88, Zr at 2.40 Å"}], "unpaired_electrons_tried_in_either_method": [1], "starts": {"HSE06": 1, "r²SCAN": 11}, "largest_force_ev_per_angstrom": 0.021, "relaxed_positions_of_atoms_that_moved_over_0.15_angstrom": {"O64": [3.0, 1.87, 10.2], "O72": [1.23, 0.89, 7.37], "Zr101": [4.67, 1.35, 9.35]}}, {"charge": "0", "unpaired_electrons": 0, "carriers": "on or beside the defect", "lowest_of_the_charges_tried_at_fermi_levels": "above 2.72 eV and below 5.13 eV", "formation_energy_in_r2scan_ev": 5.9, "bonds_of_the_added_As": "O at 1.77, O at 1.78, O at 1.85 Å", "unpaired_electrons_tried_in_either_method": [0, 2], "starts": {"HSE06": 2, "r²SCAN": 22}, "largest_force_ev_per_angstrom": 0.015, "relaxed_positions_of_atoms_that_moved_over_0.15_angstrom": {"Al3": [5.92, 11.07, 6.8], "O25": [0.18, 1.14, 9.74], "O28": [10.67, 8.36, 4.32], "O29": [8.53, 9.54, 3.64], "O38": [5.9, 9.37, 3.73], "O39": [1.93, 9.64, 6.17], "O55": [0.98, 6.47, 3.8], "O59": [4.55, 0.4, 5.73], "O67": [7.19, 11.07, 5.57], "O72": [0.33, 0.97, 7.17], "O80": [10.41, -0.39, 5.04], "Zr93": [1.7, 8.23, 4.81], "Zr101": [4.69, 1.36, 9.43], "Zr106": [10.45, 10.18, 3.1], "Zr107": [9.15, 0.66, 6.16], "As110": [3.08, 0.79, 6.78]}}, {"charge": "−1", "unpaired_electrons": 1, "carriers": "on or beside the defect", "lowest_of_the_charges_tried_at_fermi_levels": "above 5.13 eV", "formation_energy_in_r2scan_ev": 10.08, "correction_included_in_hse06_ev": 0.01, "bonds_of_the_added_As": "O at 1.78, O at 1.81 Å", "atoms_with_most_spin": [{"atom": "As110", "spin": 0.51}, {"atom": "Zr99", "spin": 0.12, "from_the_added_atom_angstrom": 3.2, "bonds": "O at 1.98, O at 1.99, O at 2.06, O at 2.16, O at 2.16, O at 2.22 Å"}], "unpaired_electrons_tried_in_either_method": [1], "starts": {"HSE06": 2, "r²SCAN": 29}, "largest_force_ev_per_angstrom": 0.025, "relaxed_positions_of_atoms_that_moved_over_0.15_angstrom": {"Al3": [5.82, 11.09, 6.75], "Al8": [0.36, 10.32, 6.72], "O28": [10.64, 8.33, 4.29], "O29": [8.49, 9.51, 3.55], "O31": [3.83, 2.4, 7.48], "O39": [1.83, 9.67, 6.13], "O41": [3.22, 2.8, 4.78], "O47": [1.47, 3.62, 6.76], "O55": [0.98, 6.45, 3.81], "O59": [4.53, 0.31, 5.69], "O63": [1.04, 7.0, 6.49], "O67": [7.15, 10.98, 5.54], "O72": [0.13, 0.93, 7.06], "O80": [10.24, -0.48, 5.03], "Zr93": [1.68, 8.24, 4.81], "Zr101": [4.72, 1.4, 9.43], "Zr106": [10.43, 10.17, 3.1], "Zr107": [9.07, 0.66, 6.19], "As110": [2.8, 1.0, 7.08]}}]}